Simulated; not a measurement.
{"series": "A free film of a compound in the phase polar orthorhombic (Pca2₁) with (100) faces, 3 layers of cations thick, at its crystal's own lattice, bare", "what_changes": "the compound", "about": "These values are gathered from the members' own records, and the series may have further members that aren't given here. A pair of members is compared in the methods that have both. The methods disagree on it if two put it in opposite orders, each by more than any stated margin, and it's otherwise too close to tell if one is within that margin. Signs are counted likewise. A percentage is null where the mean size is within the margin. Agreement between methods doesn't show that they're right.", "quantities": [{"quantity": "the mean surface energy of its two faces, in J/m²", "methods_and_checks": ["Single points, in VASP unless another code is named, on r²SCAN+rVV10 structures that the learned potential PET-MAD searched, at 0 K with static nuclei. One-shot HSE06 is HSE06's energy and levels on r²SCAN+rVV10's orbitals, without self-consistency. r²SCAN+rVV10's bare surface energies, as means over Wulff shapes, against 17 measured on oxides, nearly all by calorimetry on powders: 28% off on average (our mark is 25%), and 7 are too large in size; the changes between them are 79% off (mark 50%), and 37 of 49 go the right way. This missed our marks. The measurements disagree too: monoclinic ZrO2 has 3.45 J/m² by its heat of solution (Radha et al., 2009), and 1.93 by that of adsorbing water (Drazin and Castro, 2015). r²SCAN+rVV10's shifts of the outer atoms, against 18 from diffraction on TiO2, Al2O3, MgO and ZnO: 64% off on average (our mark is 40%), and 12 are too large in size; 16 of 18 have the right sign. This missed our marks. A search with twice the effort, from another seed, found a lower form, by over 0.02 J/m², in 0 of 40 bare films that keep their phase. The largest gain was 0.00 J/m², or 0% of their mean surface energy. The records give the forms so found, but a film with no such start may have missed as much."], "members": [{"member": "ZrO2", "note": "A film that we count as having left this phase is 0.50 J/m² lower in r²SCAN+rVV10. Any faces with which it leaves its phase are passed over, so its faces needn't be those that it has at other thicknesses.", "r²SCAN+rVV10": 2.153, "r²SCAN": 1.906, "PBEsol": 1.793, "LDA": 2.057, "one-shot HSE06": 1.77, "HSE06": 1.768}, {"member": "Hf0.5Zr0.5O2", "note": "A film that we count as having left this phase is 0.50 J/m² lower in r²SCAN+rVV10. Any faces with which it leaves its phase are passed over, so its faces needn't be those that it has at other thicknesses.", "r²SCAN+rVV10": 2.25, "r²SCAN": 1.991, "PBEsol": 1.877, "LDA": 2.141, "one-shot HSE06": 1.842, "HSE06": 1.838}], "agreement": {"margin": 0.02, "all methods": {"on_each_member's_sign": {"agree": 2, "disagree": 0}, "on_each_pair's_order": {"agree": 1, "disagree": 0}}, "r²SCAN against r²SCAN+rVV10": {"on_each_member's_sign": {"agree": 2, "disagree": 0}, "on_each_pair's_order": {"agree": 1, "disagree": 0}, "mean_difference": -0.253, "mean_absolute_difference_as_percent_of_the_mean_size": 11.5, "mean_absolute_difference_in_changes_between_members_as_percent_of_their_mean_size": 12.4}, "PBEsol against r²SCAN+rVV10": {"on_each_member's_sign": {"agree": 2, "disagree": 0}, "on_each_pair's_order": {"agree": 1, "disagree": 0}, "mean_difference": -0.367, "mean_absolute_difference_as_percent_of_the_mean_size": 16.6, "mean_absolute_difference_in_changes_between_members_as_percent_of_their_mean_size": 13.4}, "LDA against r²SCAN+rVV10": {"on_each_member's_sign": {"agree": 2, "disagree": 0}, "on_each_pair's_order": {"agree": 1, "disagree": 0}, "mean_difference": -0.103, "mean_absolute_difference_as_percent_of_the_mean_size": 4.7, "mean_absolute_difference_in_changes_between_members_as_percent_of_their_mean_size": 13.4}, "one-shot HSE06 against r²SCAN+rVV10": {"on_each_member's_sign": {"agree": 2, "disagree": 0}, "on_each_pair's_order": {"agree": 1, "disagree": 0}, "mean_difference": -0.395, "mean_absolute_difference_as_percent_of_the_mean_size": 18.0, "mean_absolute_difference_in_changes_between_members_as_percent_of_their_mean_size": 25.8}, "HSE06 against r²SCAN+rVV10": {"on_each_member's_sign": {"agree": 2, "disagree": 0}, "on_each_pair's_order": {"agree": 1, "disagree": 0}, "mean_difference": -0.398, "mean_absolute_difference_as_percent_of_the_mean_size": 18.1, "mean_absolute_difference_in_changes_between_members_as_percent_of_their_mean_size": 27.8}}}, {"quantity": "the film's energy over the compound's usual crystal, in meV per cation", "methods_and_checks": ["Single points, in VASP unless another code is named, on r²SCAN+rVV10 structures that the learned potential PET-MAD searched, at 0 K with static nuclei. One-shot HSE06 is HSE06's energy and levels on r²SCAN+rVV10's orbitals, without self-consistency. r²SCAN+rVV10's bare surface energies, as means over Wulff shapes, against 17 measured on oxides, nearly all by calorimetry on powders: 28% off on average (our mark is 25%), and 7 are too large in size; the changes between them are 79% off (mark 50%), and 37 of 49 go the right way. This missed our marks. The measurements disagree too: monoclinic ZrO2 has 3.45 J/m² by its heat of solution (Radha et al., 2009), and 1.93 by that of adsorbing water (Drazin and Castro, 2015). r²SCAN+rVV10's shifts of the outer atoms, against 18 from diffraction on TiO2, Al2O3, MgO and ZnO: 64% off on average (our mark is 40%), and 12 are too large in size; 16 of 18 have the right sign. This missed our marks. A search with twice the effort, from another seed, found a lower form, by over 0.02 J/m², in 0 of 40 bare films that keep their phase. The largest gain was 0.00 J/m², or 0% of their mean surface energy. The records give the forms so found, but a film with no such start may have missed as much."], "members": [{"member": "ZrO2", "note": "A film that we count as having left this phase is 0.50 J/m² lower in r²SCAN+rVV10. Any faces with which it leaves its phase are passed over, so its faces needn't be those that it has at other thicknesses.", "r²SCAN+rVV10": 1187.7, "r²SCAN": 1070.5, "PBEsol": 1012.5, "LDA": 1141.6, "one-shot HSE06": 1010.0, "HSE06": 1009.4}, {"member": "Hf0.5Zr0.5O2", "note": "A film that we count as having left this phase is 0.50 J/m² lower in r²SCAN+rVV10. Any faces with which it leaves its phase are passed over, so its faces needn't be those that it has at other thicknesses.", "r²SCAN+rVV10": 1232.3, "r²SCAN": 1111.0, "PBEsol": 1051.1, "LDA": 1179.2, "one-shot HSE06": 1043.4, "HSE06": 1041.7}], "agreement": {"margin": 3.0, "all methods": {"on_each_member's_sign": {"agree": 2, "disagree": 0}, "on_each_pair's_order": {"agree": 1, "disagree": 0}}, "r²SCAN against r²SCAN+rVV10": {"on_each_member's_sign": {"agree": 2, "disagree": 0}, "on_each_pair's_order": {"agree": 1, "disagree": 0}, "mean_difference": -119.0, "mean_absolute_difference_as_percent_of_the_mean_size": 9.9, "mean_absolute_difference_in_changes_between_members_as_percent_of_their_mean_size": 9.2}, "PBEsol against r²SCAN+rVV10": {"on_each_member's_sign": {"agree": 2, "disagree": 0}, "on_each_pair's_order": {"agree": 1, "disagree": 0}, "mean_difference": -178.0, "mean_absolute_difference_as_percent_of_the_mean_size": 14.7, "mean_absolute_difference_in_changes_between_members_as_percent_of_their_mean_size": 13.5}, "LDA against r²SCAN+rVV10": {"on_each_member's_sign": {"agree": 2, "disagree": 0}, "on_each_pair's_order": {"agree": 1, "disagree": 0}, "mean_difference": -49.6, "mean_absolute_difference_as_percent_of_the_mean_size": 4.1, "mean_absolute_difference_in_changes_between_members_as_percent_of_their_mean_size": 15.7}, "one-shot HSE06 against r²SCAN+rVV10": {"on_each_member's_sign": {"agree": 2, "disagree": 0}, "on_each_pair's_order": {"agree": 1, "disagree": 0}, "mean_difference": -183.0, "mean_absolute_difference_as_percent_of_the_mean_size": 15.1, "mean_absolute_difference_in_changes_between_members_as_percent_of_their_mean_size": 25.1}, "HSE06 against r²SCAN+rVV10": {"on_each_member's_sign": {"agree": 2, "disagree": 0}, "on_each_pair's_order": {"agree": 1, "disagree": 0}, "mean_difference": -184.0, "mean_absolute_difference_as_percent_of_the_mean_size": 15.2, "mean_absolute_difference_in_changes_between_members_as_percent_of_their_mean_size": 27.6}}}, {"quantity": "the film's gap, in eV", "methods_and_checks": ["Single points, in VASP unless another code is named, on r²SCAN+rVV10 structures that the learned potential PET-MAD searched, at 0 K with static nuclei. One-shot HSE06 is HSE06's energy and levels on r²SCAN+rVV10's orbitals, without self-consistency. The crystals' ionisation energies in HSE06, one-shot or self-consistent, against 9 from photoemission on oxides and GaN: 7% off on average (our mark is 10%), and 3 are too large in size; the changes between them are 71% off (mark 50%), and 24 of 27 go the right way. This missed our marks. A search with twice the effort, from another seed, found a lower form, by over 0.02 J/m², in 0 of 40 bare films that keep their phase. The largest gain was 0.00 J/m², or 0% of their mean surface energy. The records give the forms so found, but a film with no such start may have missed as much. One-shot gaps are wider than self-consistent ones by 10% in TiO2, 32% in CeO2, and within 5% of them in our other compounds that had both."], "members": [{"member": "ZrO2", "note": "A film that we count as having left this phase is 0.50 J/m² lower in r²SCAN+rVV10. Any faces with which it leaves its phase are passed over, so its faces needn't be those that it has at other thicknesses.", "r²SCAN+rVV10": 3.64, "one-shot HSE06": 4.83, "HSE06": 4.71}, {"member": "Hf0.5Zr0.5O2", "note": "A film that we count as having left this phase is 0.50 J/m² lower in r²SCAN+rVV10. Any faces with which it leaves its phase are passed over, so its faces needn't be those that it has at other thicknesses.", "r²SCAN+rVV10": 3.75, "one-shot HSE06": 4.96, "HSE06": 4.86}], "agreement": {"margin": 0.05, "all methods": {"on_each_member's_sign": {"agree": 2, "disagree": 0}, "on_each_pair's_order": {"agree": 1, "disagree": 0}}, "one-shot HSE06 against r²SCAN+rVV10": {"on_each_member's_sign": {"agree": 2, "disagree": 0}, "on_each_pair's_order": {"agree": 1, "disagree": 0}, "mean_difference": 1.2, "mean_absolute_difference_as_percent_of_the_mean_size": 32.5, "mean_absolute_difference_in_changes_between_members_as_percent_of_their_mean_size": 18.2}, "HSE06 against r²SCAN+rVV10": {"on_each_member's_sign": {"agree": 2, "disagree": 0}, "on_each_pair's_order": {"agree": 1, "disagree": 0}, "mean_difference": 1.09, "mean_absolute_difference_as_percent_of_the_mean_size": 29.5, "mean_absolute_difference_in_changes_between_members_as_percent_of_their_mean_size": 36.4}}}, {"quantity": "the crystal's ionisation energy through the film's faces, as their mean, in eV", "methods_and_checks": ["Single points, in VASP unless another code is named, on r²SCAN+rVV10 structures that the learned potential PET-MAD searched, at 0 K with static nuclei. One-shot HSE06 is HSE06's energy and levels on r²SCAN+rVV10's orbitals, without self-consistency. The crystals' ionisation energies in HSE06, one-shot or self-consistent, against 9 from photoemission on oxides and GaN: 7% off on average (our mark is 10%), and 3 are too large in size; the changes between them are 71% off (mark 50%), and 24 of 27 go the right way. This missed our marks. A search with twice the effort, from another seed, found a lower form, by over 0.02 J/m², in 0 of 40 bare films that keep their phase. The largest gain was 0.00 J/m², or 0% of their mean surface energy. The records give the forms so found, but a film with no such start may have missed as much. One-shot gaps are wider than self-consistent ones by 10% in TiO2, 32% in CeO2, and within 5% of them in our other compounds that had both."], "members": [{"member": "ZrO2", "note": "A film that we count as having left this phase is 0.50 J/m² lower in r²SCAN+rVV10. Any faces with which it leaves its phase are passed over, so its faces needn't be those that it has at other thicknesses.", "r²SCAN+rVV10": 7.74, "one-shot HSE06": 8.49, "HSE06": 8.51}, {"member": "Hf0.5Zr0.5O2", "note": "A film that we count as having left this phase is 0.50 J/m² lower in r²SCAN+rVV10. Any faces with which it leaves its phase are passed over, so its faces needn't be those that it has at other thicknesses.", "r²SCAN+rVV10": 7.75, "one-shot HSE06": 8.5, "HSE06": 8.5}], "agreement": {"margin": 0.05, "all methods": {"on_each_member's_sign": {"agree": 2, "disagree": 0}, "on_each_pair's_order": {"agree": 0, "disagree": 0, "too_close_to_tell": 1}}, "one-shot HSE06 against r²SCAN+rVV10": {"on_each_member's_sign": {"agree": 2, "disagree": 0}, "on_each_pair's_order": {"agree": 0, "disagree": 0, "too_close_to_tell": 1}, "mean_difference": 0.75, "mean_absolute_difference_as_percent_of_the_mean_size": 9.7, "mean_absolute_difference_in_changes_between_members_as_percent_of_their_mean_size": null}, "HSE06 against r²SCAN+rVV10": {"on_each_member's_sign": {"agree": 2, "disagree": 0}, "on_each_pair's_order": {"agree": 0, "disagree": 0, "too_close_to_tell": 1}, "mean_difference": 0.76, "mean_absolute_difference_as_percent_of_the_mean_size": 9.8, "mean_absolute_difference_in_changes_between_members_as_percent_of_their_mean_size": null}}}, {"quantity": "the mean surface stress, in N/m", "methods_and_checks": ["Single points, in VASP unless another code is named, on r²SCAN+rVV10 structures that the learned potential PET-MAD searched, at 0 K with static nuclei. One-shot HSE06 is HSE06's energy and levels on r²SCAN+rVV10's orbitals, without self-consistency. It hasn't been checked against measurements. A search with twice the effort, from another seed, found a lower form, by over 0.02 J/m², in 0 of 40 bare films that keep their phase. The largest gain was 0.00 J/m², or 0% of their mean surface energy. The records give the forms so found, but a film with no such start may have missed as much."], "members": [{"member": "ZrO2", "note": "A film that we count as having left this phase is 0.50 J/m² lower in r²SCAN+rVV10. Any faces with which it leaves its phase are passed over, so its faces needn't be those that it has at other thicknesses.", "r²SCAN+rVV10": -0.34}, {"member": "Hf0.5Zr0.5O2", "note": "A film that we count as having left this phase is 0.50 J/m² lower in r²SCAN+rVV10. Any faces with which it leaves its phase are passed over, so its faces needn't be those that it has at other thicknesses.", "r²SCAN+rVV10": -0.37}]}, {"quantity": "the polar shift in the film's middle, as a percentage of the crystal's", "methods_and_checks": ["Single points, in VASP unless another code is named, on r²SCAN+rVV10 structures that the learned potential PET-MAD searched, at 0 K with static nuclei. One-shot HSE06 is HSE06's energy and levels on r²SCAN+rVV10's orbitals, without self-consistency. It hasn't been checked against measurements. A search with twice the effort, from another seed, found a lower form, by over 0.02 J/m², in 0 of 40 bare films that keep their phase. The largest gain was 0.00 J/m², or 0% of their mean surface energy. The records give the forms so found, but a film with no such start may have missed as much."], "members": [{"member": "ZrO2", "note": "A film that we count as having left this phase is 0.50 J/m² lower in r²SCAN+rVV10. Any faces with which it leaves its phase are passed over, so its faces needn't be those that it has at other thicknesses.", "r²SCAN+rVV10": 74.0}, {"member": "Hf0.5Zr0.5O2", "note": "A film that we count as having left this phase is 0.50 J/m² lower in r²SCAN+rVV10. Any faces with which it leaves its phase are passed over, so its faces needn't be those that it has at other thicknesses.", "r²SCAN+rVV10": 76.0}]}]}